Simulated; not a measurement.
{"formula": "MnCrO4", "space_group": "Cmcm", "property": "phonon spectrum", "method": {"name": "harmonic phonons by finite displacements in r²SCAN+U", "program": "The DFT code for the forces and phonopy 4.13 for the interpolation, with our own scripts for the force constants and sums", "known_error": "In our tests of r²SCAN on magnetic insulators, mostly with a U, the highest optical frequency at Γ, without any longitudinal shift, was typically 1% from the measured one and at worst 35% (17 crystals), and the entropy, which lacks the spins' part, up to 22% too low (4)."}, "notes": ["The force constants are from frozen waves at 6 distinct wavevectors, on a superlattice that is at least 10 Å across.", "The LO–TO splitting is from Born charges and ε∞ found by perturbation theory with PBEsol+U, on the crystal as relaxed in PBEsol+U, with a U of 2.8 eV on Cr and 3.9 eV on Mn, so the longitudinal modes and the highest frequency are less sure than the rest.", "The optical frequencies at Γ are without the shift of the longitudinal modes.", "The sums over the modes are given whether or not the crystal survives to each temperature, and leave out anharmonicity, thermal expansion and the spins' part.", "An instability between the calculated wavevectors could be missed, as could a weak one to a uniform strain.", "The Debye temperature is that of a Debye spectrum with the same mean frequency, and can lie far from the usual one, which rests on the sound waves.", "The dispersion's lines are in the reciprocal axes of the conventional cell, and run from Γ up to the wave that doubles the primitive cell. A point with * is interpolated, which is least sure for the lowest branches, and can make a real mode imaginary. At ζ = 0 the longitudinal modes have their shift for that direction.", "Wavevectors q are in the reciprocal axes of the conventional cell. After ≡ comes the shortest equivalent one.", "The remaining notes are on the crystal's structure and ground state.", "A real form can lie above another if it is made at high pressure or temperature. DFT can also misrank two forms, as r²SCAN puts rutile above anatase, and hcp Co above bcc.", "In our tests on oxides, the gap in r²SCAN with a U missed measured ones by 0.5 eV on average, and was about as often too wide as too narrow.", "r²SCAN+U can choose the wrong magnetic order, or give one to a crystal that really has none."], "caution": "The crystal's structure or ground state is in some doubt; see the notes after the results.", "values": {"has_imaginary_modes": false, "highest_frequency_cm-1": 974, "optical_frequencies_at_gamma_cm-1": [128, 129, 141, 146, 161, 162, 163, 181, 215, 220, 231, 238, 271, 274, 310, 361, 371, 374, 384, 385, 395, 399, 410, 412, 413, 785, 804, 805, 825, 897, 902, 923, 948], "highest_longitudinal_frequency_at_gamma_cm-1": 974, "frequencies_at_zone_boundary_cm-1": {"q = (1/2, 1/2, 0)": [78, 99, 100, 112, 130, 141, 162, 176, 183, 195, 202, 203, 234, 236, 241, 248, 275, 304, 337, 355, 366, 381, 385, 387, 402, 403, 416, 439, 789, 803, 845, 855, 909, 922, 936, 940], "q = (1, 0, 0) ≡ (0, 1, 0)": [80, 82, 127, 130, 132, 132, 145, 165, 172, 176, 182, 201, 214, 233, 236, 239, 258, 301, 348, 356, 365, 373, 378, 408, 412, 415, 424, 436, 798, 817, 820, 831, 938, 939, 942, 948], "q = (0, 0, 1/2)": [82, 82, 86, 86, 103, 103, 149, 149, 194, 194, 198, 198, 223, 223, 239, 239, 315, 315, 364, 364, 366, 366, 394, 394, 405, 405, 422, 422, 795, 795, 816, 816, 895, 895, 963, 963], "q = (1, 0, 1/2) ≡ (0, 1, 1/2)": [85, 85, 121, 121, 143, 143, 172, 172, 177, 177, 195, 195, 217, 217, 218, 218, 278, 278, 357, 357, 376, 376, 392, 392, 405, 405, 432, 432, 808, 808, 825, 825, 932, 932, 952, 952], "q = (1/2, 1/2, 1/2)": [95, 95, 111, 111, 149, 149, 168, 168, 183, 183, 203, 203, 223, 223, 254, 254, 282, 282, 346, 346, 377, 377, 390, 390, 400, 400, 426, 426, 796, 796, 846, 846, 908, 908, 948, 948]}, "dispersion_cm-1": {"(ζ, 0, 0)": {"ζ = 0": [0, 0, 0, 128, 129, 141, 153, 161, 162, 163, 181, 215, 220, 238, 271, 274, 284, 310, 361, 372, 374, 384, 385, 395, 399, 410, 412, 413, 785, 805, 825, 895, 897, 902, 923, 948], "ζ = 1/2*": [93, 95, 100, 124, 130, 151, 157, 160, 168, 201, 202, 217, 234, 237, 246, 255, 275, 279, 342, 348, 372, 379, 387, 392, 407, 409, 410, 430, 796, 799, 845, 863, 911, 913, 935, 942], "ζ = 1": [80, 82, 127, 130, 132, 132, 145, 165, 172, 176, 182, 201, 214, 233, 236, 239, 258, 301, 348, 356, 365, 373, 378, 408, 412, 415, 424, 436, 798, 817, 820, 831, 938, 939, 942, 948]}, "(0, ζ, 0)": {"ζ = 0": [0, 0, 0, 128, 129, 141, 146, 161, 162, 163, 181, 215, 220, 231, 260, 274, 285, 310, 361, 371, 374, 384, 385, 395, 399, 410, 413, 425, 785, 804, 805, 835, 897, 923, 948, 958], "ζ = 1/2*": [50, 60, 81, 128, 137, 137, 144, 158, 170, 177, 181, 184, 233, 233, 258, 261, 264, 296, 360, 362, 370, 380, 383, 398, 405, 409, 420, 435, 791, 811, 815, 830, 920, 930, 948, 950], "ζ = 1": [80, 82, 127, 130, 132, 132, 145, 165, 172, 176, 182, 201, 214, 233, 236, 239, 258, 301, 348, 356, 365, 373, 378, 408, 412, 415, 424, 436, 798, 817, 820, 831, 938, 939, 942, 948]}, "(0, 0, ζ)": {"ζ = 0": [0, 0, 0, 128, 133, 141, 146, 161, 162, 163, 192, 215, 220, 231, 238, 271, 274, 335, 361, 371, 374, 384, 385, 395, 399, 410, 412, 419, 785, 804, 805, 825, 897, 902, 948, 974], "ζ = 1/4*": [42, 44, 60, 116, 122, 122, 147, 156, 171, 174, 204, 211, 226, 231, 238, 241, 296, 329, 362, 363, 376, 376, 385, 397, 400, 410, 417, 421, 788, 801, 808, 822, 896, 899, 953, 971], "ζ = 1/2": [82, 82, 86, 86, 103, 103, 149, 149, 194, 194, 198, 198, 223, 223, 239, 239, 315, 315, 364, 364, 366, 366, 394, 394, 405, 405, 422, 422, 795, 795, 816, 816, 895, 895, 963, 963]}}, "density_of_states": {"bin_width_cm-1": 50, "percent_of_modes": [0, 5, 11, 14, 12, 7, 2, 16, 11, 0, 0, 0, 0, 0, 0, 3, 7, 1, 9, 2]}, "mean_frequency_cm-1": 393, "mean_frequency_by_element_cm-1": {"Mn": 191, "Cr": 441, "O": 432}, "debye_temperature_of_the_mean_frequency_K": 754, "widest_gap_cm-1": 346, "branch_groups": [{"branches": 28, "range_cm-1": [0, 439], "kinetic_energy_percent": {"O": 64, "Mn": 21, "Cr": 14}}, {"branches": 8, "range_cm-1": [785, 974], "kinetic_energy_percent": {"O": 75, "Cr": 25}}], "zero_point_energy_meV_per_atom": 73.1, "vibrational_free_energy_meV_per_atom": {"50 K": 73, "100 K": 71, "200 K": 62, "298 K": 46, "600 K": -40, "1000 K": -207}, "vibrational_entropy_J_per_K_mol_atoms": {"50 K": 1.2, "100 K": 4.8, "200 K": 12.8, "298 K": 19.5, "600 K": 34.0, "1000 K": 45.9}, "isochoric_heat_capacity_J_per_K_mol_atoms": {"50 K": 2.8, "100 K": 8.2, "200 K": 14.9, "298 K": 18.3, "600 K": 22.6, "1000 K": 24.0}, "isochoric_specific_heat_at_298_K_J_per_g_K": 0.644, "mean_on_site_force_constant_N_per_m": {"Mn": 140, "Cr": 932, "O": 245}, "rms_displacement_along_one_axis_at_298_K_Å": {"Mn": 0.087, "Cr": 0.077, "O": 0.101}, "rms_displacement_along_one_axis_at_0_K_Å": {"Mn": 0.045, "Cr": 0.039, "O": 0.062}, "rms_displacement_by_axis_at_298_K_Å": {"Mn": {"a": 0.09, "b": 0.091, "c": 0.08}, "Cr": {"a": 0.069, "b": 0.078, "c": 0.083}, "O": {"a": 0.1, "b": 0.103, "c": 0.101}}}, "structure": {"cell": {"a": 5.571, "b": 8.365, "c": 6.519}, "sites": [["Mn", "4a", 0, 0, 0], ["Cr", "4c", 0, 0.3584, 0.25], ["O", "8f", 0, 0.2456, 0.0475], ["O", "8g", 0.2502, 0.4713, 0.25]], "relaxed_in": "r²SCAN+U (U = 1.7 eV on Mn and 1 eV on Cr)", "starting_structure": "a measured one from the Crystallography Open Database"}, "ground_state": {"method": "r²SCAN+U", "program": "dft", "energy_above_hull_meV_per_atom": 68, "magnetic_order": "ferromagnetic"}, "notes_on_the_results": {"notes": ["The zone's boundary is listed only where a wave doubles the cell. The softest mode there has 37% of its kinetic energy on O, 36% on Mn and 28% on Cr, and moves the atoms mostly along b. O moves furthest.", "The forces are those of its calculated ferromagnetic order at 0 K.", "The remaining notes are on the crystal's structure and ground state.", "Another structure of this formula, one built by analogy with a form of MnMoO₄, in space group P2/c, lies 22 meV per atom below the crystal.", "The gap depends on the magnetic order: on the k-points of the final runs in r²SCAN+U, an order with opposed spins at +1.7 meV per Mn has a gap about 0.9 eV wider than the given order's."]}, "run_times": {"this_property": ["r²SCAN+U single point, 55 runs (spin-polarised): from 16 s (12 atoms, 384 k-points) to 2.7 min (24 atoms, 192 k-points) on 16 vCPUs, summing to 59 min.", "PBEsol+U single point, 3 runs (12 atoms, spin-polarised): from 8 s (60 k-points) to 18 s (384 k-points) on 4 vCPUs (AMD EPYC), summing to 42 s.", "PBEsol+U relaxation (12 atoms, 144 k-points, spin-polarised, 6 steps): 12 s on 16 vCPUs (AMD EPYC).", "PBEsol+U single point with band energies (12 atoms, 240 k-points, bands at 153 k-points, spin-polarised): 17 s on 16 vCPUs (AMD EPYC).", "PBEsol+U single point with band energies (12 atoms, 240 k-points, bands at 4 k-points, spin-polarised): 16 s on 4 vCPUs (AMD EPYC).", "PBEsol+U DFPT permittivity and Born charges with their ground state (12 atoms, 144 k-points, 288-point k-mesh for the field's response in a reduced basis, 800-point k-mesh for the sum of the electric susceptibility, spin-polarised): 2.9 min on 16 vCPUs (AMD EPYC).", "phonopy, phonon spectrum and thermal properties from given force constants (12 atoms): 3 s on 4 vCPUs (AMD EPYC).", "phonopy, phonon density of states from given force constants (12 atoms): 3 s on 4 vCPUs (AMD EPYC).", "phonopy, phonon dispersion from given force constants (12 atoms): 2 s on 4 vCPUs (AMD EPYC).", "Together these used 17 vCPU-hours."]}}